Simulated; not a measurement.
{"formula": "SrCuF4", "space_group": "I4/mcm", "property": "surface energy and band edges", "of": {"face": "(0 0 1)", "termination": "half a plane of Cu, with 2 F at 1.31 Å beneath it as cut"}, "method": {"name": "r²SCAN on a slab, with HSE06 for the band edges that are marked so", "program": "dft", "known_error": "Magnets with a gap are untested, and on ten faces of other crystals ionisation energies were on average 0.8 eV too low in r²SCAN and 0.4 eV off in HSE06, and up to 1.7 and 1.1 too low."}, "notes": ["The slab was started in the crystal's magnetic order, and no other was tried at the face.", "The band edges are the crystal's own, and leave out the face's states in the gap.", "The moments are sizes, for each element's outermost atoms, however deep those lie. Each is within a sphere whose radius is about 0.4 of its atom's shortest bond, so a change in that bond at the face changes the value by that alone.", "The cut leaves half of one plane on each side, and a face that ends in a whole plane can have very different values.", "The cut breaks 12.5 Cu–F (1.89 Å) bonds per nm², for the two new faces together.", "The slab's atoms weren't shaken in DFT, so any distortion that orders the orbitals at the face may have been missed. In our tests with a U on six faces whose ions have a choice of orbitals, shaking lowered two surface energies, by 12 and 23%.", "The slab is bare and stoichiometric. A learned potential (PET-OMat) chose its cut and starting positions, from which r²SCAN relaxed it, with its middle held. A reconstruction may have been missed.", "The remaining notes are on the crystal's structure and ground state.", "r²SCAN can choose the wrong magnetic order, or give one to a crystal that really has none."], "caution": "The crystal's structure or ground state is in some doubt; see the notes after the results.", "structure": {"cell": {"a": 5.66, "c": 10.591}, "sites": [["Sr", "4a", 0, 0, 0.25], ["Cu", "4d", 0, 0.5, 0], ["F", "16l", 0.1697, 0.6697, 0.1241]], "relaxed_in": "r²SCAN", "starting_structure": "a measured one from the Crystallography Open Database", "slab": {"atoms": 48, "thickness_A": 21.2, "surface_cell": {"a": 5.66, "b": 5.66, "gamma": 90.0}}}, "values": {"surface_energy_J_per_m2": 0.53, "ionisation_energy_eV": 7.86, "electron_affinity_eV": 5.35, "ionisation_energy_hse06_eV": 9.43, "electron_affinity_hse06_eV": 3.87, "gap_at_face_eV": 2.02, "filled_surface_states_above_valence_top_eV": 0.49, "tensile_surface_stress_averaged_over_directions_N_per_m": -1.6, "outer_atoms_move_out_from_slab_middle_A": {"Cu": -0.98}, "moment_within_spheres_of_topmost_atoms_μB": {"Cu": 0.74}, "their_moment_within_spheres_in_the_crystal_μB": {"Cu": 0.76}}, "ground_state": {"method": "r²SCAN", "program": "dft", "energy_above_hull_meV_per_atom": 0, "magnetic_order": "antiferromagnetic"}, "notes_on_the_results": {"notes": ["Relaxing forms new Cu–F bonds of 1.87 Å in place of severed ones.", "The remaining notes are on the crystal's structure and ground state.", "Learned potentials relaxed some other structures of this formula and put them higher, and DFT didn't calculate them, so one may still be lower.", "Without a U, the gap in r²SCAN of a compound with moments on an open d shell can be several times too narrow."]}, "run_times": {"this_property": ["The learned potential PET-OMat, first guess at the structure, which DFT may not use (24 atoms): 10 s on 4 vCPUs (Intel Xeon).", "The learned potential PET-OMat, screening and relaxations of candidate slabs, 4 runs: from 2.5 min (at most 96 atoms, 1 face) to 7.8 min (at most 200 atoms, 4 faces) on 16 vCPUs, summing to 19 min.", "r²SCAN relaxation in a fixed cell, 6 runs (spin-polarised, cell with vacuum): from 17 s (24 atoms, 9 k-points, 4 steps) to 3.9 min (144 atoms, 6 k-points, 6 steps) on 16 vCPUs (AMD EPYC), summing to 11 min.", "r²SCAN single point, 4 runs (24 atoms, spin-polarised): from 19 s (48 k-points) to 41 s (16 k-points, cell with vacuum) on 4 vCPUs (AMD EPYC), summing to 1.9 min.", "r²SCAN single point, 9 runs (spin-polarised): from 18 s (24 atoms, 132 k-points) to 4.2 min (144 atoms, 12 k-points, cell with vacuum) on 16 vCPUs (AMD EPYC), summing to 14 min.", "r²SCAN single point with band energies, 3 runs (spin-polarised, cell with vacuum): from 46 s (48 atoms, 16 k-points, bands at 17 k-points) to 9.1 min (120 atoms, 8 k-points, bands at 22 k-points) on 16 vCPUs (AMD EPYC), summing to 17 min.", "r²SCAN single point with band energies (24 atoms, 18 k-points, bands at 1 k-point, spin-polarised): 13 s on 4 vCPUs (AMD EPYC).", "HSE06 single point with band energies (24 atoms, 18 k-points, bands at 2 k-points, spin-polarised): 25 s on 16 vCPUs (AMD EPYC).", "HSE06 single point, 3 runs (spin-polarised, cell with vacuum): from 65 s (24 atoms, 9 k-points) to 11 min (96 atoms, 4 k-points) on 16 vCPUs (AMD EPYC), summing to 16 min.", "Together these used 21 vCPU-hours.", "These runs were for 3 cuts of its faces together."]}}